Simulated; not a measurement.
{"formula": "V2MoRu3", "space_group": "P4/mmm", "property": "orbital make-up of the electronic states", "method": {"name": "r²SCAN, with Löwdin's projections of the states", "program": "our DFT code", "known_error": "In our tests on 61 crystals, our DFT code and VASP agreed within 0.05 eV on a centre and 1 point on a share nine times in ten, but another choice of orbitals often changes a share by 10 to 60% of itself, and typically moves a centre by 0.1 eV, or by 0.3 for an early metal's d and 0.7 for a metal's p."}, "notes": ["Our DFT code projects the states on free atoms' orbitals, made orthogonal by Löwdin's method, and our own script averages over energy, so counts and shares are approximate.", "A shell's centre is the mean energy of the middle 80% of its filled states, over all its element's atoms, and its marks are the means around their 10% and 90% points. Its count includes its share of the bonds, so a formally empty shell has one too.", "Energies are from the Fermi level, and states are counted down to −12 eV, or −17 for V 3d and Mo 4d. A shell may have gaps between its marks, so its centre is a mean and needn't be a level. Weight in a distant band can pull a mark far out, and the centre too.", "Densities of states are of both spins, and are converged to about 5%, except beside narrow peaks and in dips. Those at the Fermi level are averaged over about 0.1 eV, so beside a steep edge they take in its tail.", "The rest of the states lies in shells that aren't named, such as most elements' outer s, or in no orbital, as between the atoms. Most metals' empty p shells aren't projected on, so their neighbours' counts and shares take in part of that weight."], "caution": "The crystal's structure or ground state is in some doubt; see the notes after the results.", "values": {"filled_shells": {"V 3d": {"electrons_per_atom": 3.8, "centre_eV": -3.03, "lower_mark_eV": -5.2, "upper_mark_eV": -0.6}, "Mo 4d": {"electrons_per_atom": 5.2, "centre_eV": -2.74, "lower_mark_eV": -5.0, "upper_mark_eV": -0.7}, "Ru 4d": {"electrons_per_atom": 7.3, "centre_eV": -3.46, "lower_mark_eV": -5.3, "upper_mark_eV": -1.3}}, "states_at_the_fermi_level_per_eV_per_atom": 0.86, "mean_states_per_eV_per_atom_in_ranges_from_the_fermi_level": {"−1.5 to 0 eV": 0.67, "−0.3 to 0 eV": 0.66, "0 to 0.3 eV": 1.13, "0 to 1.5 eV": 1.6}, "shares_at_the_fermi_level_percent": {"V 3d": 51, "Ru 4d": 32, "Mo 4d": 11, "the rest": 6}, "states_at_the_fermi_level_per_eV_per_atom_of_its_element": {"V 3d": 1.32, "Mo 4d": 0.59, "Ru 4d": 0.55}}, "structure": {"cell": {"a": 2.903, "c": 9.844}, "sites": [["V", "2g", 0, 0, 0.3397], ["Mo", "1a", 0, 0, 0], ["Ru", "1d", 0.5, 0.5, 0.5], ["Ru", "2h", 0.5, 0.5, 0.1946]], "relaxed_in": "r²SCAN", "starting_structure": "a calculated one from the Alexandria database"}, "ground_state": {"method": "r²SCAN", "program": "our DFT code", "energy_above_hull_meV_per_atom": 77, "magnetic_order": "ferromagnetic", "kind_of_order_is_decided_in_this_method": false}, "notes_on_the_results": {"notes": ["Within 1.5 eV of the Fermi level the density of states, per eV and atom and averaged over about 0.1 eV, is highest (1.91) at +0.95 eV. Within 1.5 eV of the Fermi level it is lowest (0.50) at −0.35 eV.", "The remaining notes are on the crystal's structure and ground state.", "The magnetic order is undecided, since the lowest states are too close to rank with confidence. DFT often gives a metal weak moments that the real one lacks, so this one's may not be real."]}, "run_times": {"this_property": ["Our DFT code, r²SCAN single point with density of states (6 atoms, 576 k-points, 3,703-point k-mesh for the density of states, spin-polarised): 26 s on 16 vCPUs (AMD EPYC)."]}}